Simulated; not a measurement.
{"title": "The residual resistivity of Ta (bcc) with Br on sites of Ta, 3.0 for each 100 of all its sites", "composition, at.%": {"Ta": 97.0, "Br": 3.0}, "the perfect crystal": "Ta (bcc), Im-3m (229)", "series": ["The residual resistivity of Ta (bcc) with Br on sites of Ta", "The residual resistivity of Ta (bcc) with defects, about 3 for each 100 of all the crystal's sites", "The residual resistivity of metals with Br on sites of the host, about 3 for each 100 of all the crystal's sites"], "method": "The Kubo–Greenwood formula, summed by our own script on the levels and velocities of plane-wave PAW DFT in VASP 6.6.1, in r²SCAN, PBEsol and LDA, all on structures that PBEsol relaxed at 400 eV on 2×2×2 k-points. Each method has one self-consistent run on each cell, on 8 other inequivalent k-points, at 400 eV, with a Gaussian smearing of 0.1 eV and the PBE PAW datasets Br and Ta. The runs have no spin, and no moments were tried. A periodic cell conducts perfectly by itself, so each one's conductivity, as a mean over directions, was summed with an added scattering rate η of 0.1 to 0.5 eV (a Lorentzian's half width), and fitted to 1/(ρ + aη) + cη. The result is the cells' mean ρ, and the extrapolation is our own. The atoms are at rest, so it leaves out phonons, as well as grain boundaries, surfaces, spin–orbit coupling and localisation beyond the cell.", "structures found by": "Three supercells of different shapes each had 200 Ta sites. In each, 6 random Ta atoms were replaced by Br. Each cell was shaken and relaxed on the learned potential PET-MAD, and PBEsol then relaxed its atoms and its cell. The disorder is frozen in, and wasn't annealed. We didn't calculate whether the crystal would hold so much, or would hold it in this form, so a real film may instead have other defects, clusters or a second phase.", "our tests": "We compared about 680 of our results with about 3 defects for each 100 sites, in PBEsol, with the dilute limit by another method and program, which they needn't match exactly. In hosts with ample carriers, about 530 defects with no spin gave a median of 0.99 times that limit, with four fifths between 0.78 and 1.22 times, and all between 0.3 and 2.5. Another 70 weak scatterers, whose limit is under 5 µΩ·cm, gave 0.8 to 2.3 times, and 34 that were run with spin 0.2 to 1.9. In semimetals and other hosts with few carriers, 46 gave 0.1 to 3.3 times. That leaves out the cases that we call unresolved and ten whose guests lay in another place, and no larger amount was compared. The functionals share these errors, so their spread is no bound on them.", "lab check": "This method narrowly passed its lab check on crystals. r²SCAN (or PBEsol, for three with moments) was off by a factor of 1.32 on average, where our limit for passing is 1.35, against the measured residual resistivities of 21 crystals with 2 to 26% of vacancies or solutes. It gave 0.6 to 1.3 times the measured value, but 3.5 times for one nitride whose perfect crystal is unstable. It put in the right order all ten pairs that differ only in amount, and whose measured values differ by over 20%. None had interstitials or exchanged atoms, and none was of NiAl, TiN, Ru, Mo, Rh or Ir.", "results": {"r²SCAN": {"the residual resistivity, in µΩ·cm": 23.0, "the same from each cell alone, µΩ·cm": [24.5, 24.1, 20.2], "the same from η of 0.2 to 0.6 eV, µΩ·cm": 23.7, "the same for the perfect crystal, which should give zero, µΩ·cm": 0.0, "states at the Fermi level, per eV and atom": 1.1, "the perfect crystal's states there": 1.2}, "PBEsol": {"the residual resistivity, in µΩ·cm": 21.7, "the same from each cell alone, µΩ·cm": [23.3, 22.3, 19.4], "the same from η of 0.2 to 0.6 eV, µΩ·cm": 22.4, "the same for the perfect crystal, which should give zero, µΩ·cm": 0.0, "states at the Fermi level, per eV and atom": 1.2, "the perfect crystal's states there": 1.3}, "LDA": {"the residual resistivity, in µΩ·cm": 21.2, "the same from each cell alone, µΩ·cm": [23.0, 21.6, 19.0], "the same from η of 0.2 to 0.6 eV, µΩ·cm": 21.9, "the same for the perfect crystal, which should give zero, µΩ·cm": 0.0, "states at the Fermi level, per eV and atom": 1.2, "the perfect crystal's states there": 1.3}}, "the methods' range, as % of their mean": 8, "the resistivity over the number of defects for each 100 of all the sites, µΩ·cm": {"r²SCAN": 7.7, "PBEsol": 7.2, "LDA": 7.1}, "each element's rough share of the states at the Fermi level within the atoms' spheres, in r²SCAN, %": {"Ta": 100, "Br": 0}, "the relaxed cells, in PBEsol": {"density, g/cm³": 16.8, "the perfect crystal's density, g/cm³": 17.1, "swelling over the perfect crystal with as many sites, % by volume (unsure by 0.5 points or more)": 0.3, "the largest principal strain of any cell against the perfect crystal, at equal volumes, % (unsure by up to 2 points)": 0.2, "rms move of the atoms from their sites, Å": 0.08, "shortest and typical distance from an atom of the first element to the nearest of the second, Å": {"Br–Br": [3.33, 4.95], "Br–Ta": [2.64, 2.67], "Ta–Ta": [2.73, 2.8]}}, "the first cell": {"vectors, Å": [[-3.29, -6.563, -13.114], [3.254, -13.093, 6.549], [-14.75, -1.662, 4.914]], "atoms, Å": [["Br", -8.28, -11.52, -4.62], ["Br", -9.82, -16.21, 0.28], ["Br", -4.98, -11.13, 1.67], ["Br", -13.54, -6.71, 3.26], ["Br", -10.21, -3.47, 3.25], ["Br", -7.92, -1.53, 1.63], ["Ta", -9.86, -19.58, -3.27], ["Ta", -8.21, -17.99, -4.93], ["Ta", -6.57, -16.38, -6.57], ["Ta", -6.55, -19.63, -3.23], ["Ta", -4.95, -18.02, -4.93], ["Ta", -3.31, -16.39, -6.56], ["Ta", -1.67, -14.75, -8.2], ["Ta", -1.65, -18.03, -4.93], ["Ta", -14.77, -14.78, -4.92], ["Ta", -13.13, -13.12, -6.58], ["Ta", -14.78, -18.06, -1.66], ["Ta", -13.13, -16.41, -3.28], ["Ta", -11.49, -14.75, -4.93], ["Ta", -9.84, -13.11, -6.59], ["Ta", -8.19, -11.48, -8.27], ["Ta", -6.55, -9.84, -9.85], ["Ta", -4.92, -8.2, -11.48], ["Ta", -13.12, -19.67, -0.01], ["Ta", -11.49, -18.05, -1.66], ["Ta", -9.86, -16.41, -3.36], ["Ta", -8.22, -14.79, -4.93], ["Ta", -6.58, -13.11, -6.6], ["Ta", -4.94, -11.48, -8.2], ["Ta", -3.29, -9.83, -9.84], ["Ta", -8.21, -18.04, -1.67], ["Ta", -6.58, -16.38, -3.27], ["Ta", -4.96, -14.74, -4.92], ["Ta", -3.31, -13.12, -6.57], ["Ta", -1.65, -11.47, -8.19], ["Ta", -4.92, -18.01, -1.65], ["Ta", -3.31, -16.38, -3.3], ["Ta", -1.67, -14.75, -4.93], ["Ta", -0.02, -16.39, -3.29], ["Ta", -16.39, -9.87, -6.57], ["Ta", -14.74, -8.19, -8.19], ["Ta", -14.76, -11.51, -4.92], ["Ta", -13.11, -9.86, -6.51], ["Ta", -11.45, -8.22, -8.14], ["Ta", -14.77, -14.77, -1.65], ["Ta", -13.14, -13.15, -3.27], ["Ta", -11.53, -11.5, -4.93], ["Ta", -9.84, -9.85, -6.6], ["Ta", -8.19, -8.21, -8.19], ["Ta", -6.55, -6.56, -9.85], ["Ta", -13.2, -16.41, -0.02], ["Ta", -11.51, -14.79, -1.65], ["Ta", -9.9, -13.19, -3.23], ["Ta", -6.55, -9.84, -6.59], ["Ta", -4.92, -8.2, -8.2], ["Ta", -3.28, -6.57, -9.84], ["Ta", -11.51, -18.06, 1.61], ["Ta", -8.21, -14.76, -1.67], ["Ta", -6.55, -13.15, -3.27], ["Ta", -4.88, -11.48, -4.93], ["Ta", -3.29, -9.83, -6.56], ["Ta", -16.39, -9.86, -3.28], ["Ta", -8.2, -18.06, 1.63], ["Ta", -6.53, -16.39, -0.02], ["Ta", -4.93, -14.74, -1.64], ["Ta", -3.29, -13.13, -3.28], ["Ta", -1.65, -11.48, -4.93], ["Ta", -3.29, -16.39, -0.03], ["Ta", -1.66, -14.75, -1.65], ["Ta", -0.03, -13.1, -3.28], ["Ta", -0.02, -16.38, -0.01], ["Ta", -14.77, -8.22, -4.92], ["Ta", -13.11, -6.66, -6.57], ["Ta", -14.76, -11.5, -1.64], ["Ta", -13.12, -9.86, -3.28], ["Ta", -11.46, -8.23, -4.92], ["Ta", -9.85, -6.56, -6.57], ["Ta", -13.13, -13.14, -0.01], ["Ta", -11.5, -11.49, -1.64], ["Ta", -9.9, -9.81, -3.26], ["Ta", -8.2, -8.15, -4.94], ["Ta", -6.55, -6.57, -6.57], ["Ta", -4.92, -4.93, -8.2], ["Ta", -13.13, -16.4, 3.25], ["Ta", -11.55, -14.71, 1.68], ["Ta", -9.86, -13.08, 0.01], ["Ta", -8.21, -11.48, -1.6], ["Ta", -6.55, -9.82, -3.28], ["Ta", -4.94, -8.21, -4.93], ["Ta", -3.28, -6.56, -6.57], ["Ta", -9.85, -16.38, 3.29], ["Ta", -8.13, -14.67, 1.68], ["Ta", -6.58, -13.13, -0.02], ["Ta", -4.94, -11.48, -1.72], ["Ta", -3.29, -9.83, -3.28], ["Ta", -1.68, -8.22, -4.94], ["Ta", -6.59, -16.39, 3.26], ["Ta", -4.93, -14.82, 1.62], ["Ta", -3.3, -13.12, -0.02], ["Ta", -1.67, -11.48, -1.64], ["Ta", -0.02, -9.85, -3.28], ["Ta", -1.68, -14.73, 1.63], ["Ta", -0.01, -13.12, -0.01], ["Ta", 1.61, -14.73, 1.62], ["Ta", -16.39, -6.59, -3.3], ["Ta", -14.76, -8.23, -1.66], ["Ta", -13.11, -6.56, -3.32], ["Ta", -13.13, -9.85, 0.0], ["Ta", -11.49, -8.21, -1.64], ["Ta", -9.84, -6.58, -3.28], ["Ta", -8.2, -4.94, -4.93], ["Ta", -13.14, -13.12, 3.29], ["Ta", -11.5, -11.48, 1.64], ["Ta", -9.86, -9.83, -0.01], ["Ta", -8.23, -8.2, -1.66], ["Ta", -6.57, -6.56, -3.29], ["Ta", -4.93, -4.92, -4.93], ["Ta", -11.49, -14.76, 4.91], ["Ta", -9.84, -13.11, 3.28], ["Ta", -8.26, -11.46, 1.64], ["Ta", -6.62, -9.81, -0.05], ["Ta", -4.94, -8.2, -1.64], ["Ta", -3.31, -6.56, -3.29], ["Ta", -1.64, -4.91, -4.92], ["Ta", -9.86, -16.4, 6.54], ["Ta", -8.2, -14.74, 4.92], ["Ta", -6.55, -13.1, 3.28], ["Ta", -3.26, -9.83, -0.05], ["Ta", -1.66, -8.21, -1.65], ["Ta", -4.94, -14.75, 4.83], ["Ta", -3.3, -13.12, 3.25], ["Ta", -1.59, -11.48, 1.63], ["Ta", -0.01, -9.84, -0.01], ["Ta", -1.68, -14.74, 4.9], ["Ta", -0.02, -13.12, 3.27], ["Ta", -13.11, -13.14, 6.56], ["Ta", -14.76, -4.93, -1.66], ["Ta", -14.83, -8.29, 1.56], ["Ta", -13.14, -6.6, -0.09], ["Ta", -11.47, -4.93, -1.67], ["Ta", -13.13, -9.91, 3.27], ["Ta", -11.48, -8.2, 1.63], ["Ta", -9.85, -6.56, 0.0], ["Ta", -8.2, -4.92, -1.64], ["Ta", -6.55, -3.3, -3.28], ["Ta", -11.48, -11.48, 4.92], ["Ta", -9.86, -9.81, 3.29], ["Ta", -8.21, -8.2, 1.63], ["Ta", -6.57, -6.56, -0.01], ["Ta", -4.94, -4.93, -1.66], ["Ta", -3.29, -3.28, -3.29], ["Ta", -11.49, -14.76, 8.19], ["Ta", -9.85, -13.1, 6.54], ["Ta", -8.21, -11.47, 4.91], ["Ta", -6.62, -9.79, 3.33], ["Ta", -4.94, -8.16, 1.63], ["Ta", -3.3, -6.56, -0.01], ["Ta", -1.7, -4.93, -1.64], ["Ta", -8.28, -14.73, 8.17], ["Ta", -6.59, -13.13, 6.56], ["Ta", -4.93, -11.48, 4.97], ["Ta", -3.25, -9.81, 3.31], ["Ta", -1.67, -8.22, 1.65], ["Ta", -0.07, -6.63, 0.07], ["Ta", -3.26, -13.07, 6.5], ["Ta", -1.65, -11.45, 4.89], ["Ta", -0.01, -9.82, 3.29], ["Ta", -0.02, -13.1, 6.54], ["Ta", 1.63, -11.47, 4.91], ["Ta", -14.77, -4.92, 1.6], ["Ta", -11.53, -5.0, 1.51], ["Ta", -9.84, -3.29, -0.07], ["Ta", -13.12, -9.85, 6.54], ["Ta", -11.47, -8.18, 4.91], ["Ta", -9.79, -6.58, 3.26], ["Ta", -8.19, -4.97, 1.64], ["Ta", -6.56, -3.32, -0.02], ["Ta", -11.49, -11.48, 8.19], ["Ta", -9.84, -9.83, 6.56], ["Ta", -8.21, -8.18, 4.93], ["Ta", -6.56, -6.54, 3.27], ["Ta", -4.92, -4.91, 1.61], ["Ta", -3.28, -3.28, -0.02], ["Ta", -1.63, -1.65, -1.64], ["Ta", -9.84, -13.11, 9.83], ["Ta", -8.21, -11.49, 8.18], ["Ta", -6.58, -9.82, 6.54], ["Ta", -4.93, -8.18, 4.91], ["Ta", -3.28, -6.55, 3.26], ["Ta", -1.64, -4.91, 1.63], ["Ta", -0.01, -3.26, 0.03], ["Ta", -1.65, -8.17, 4.92], ["Ta", -0.02, -6.56, 3.27], ["Ta", -13.14, -3.28, 3.27], ["Ta", -13.13, -6.59, 6.62], ["Ta", -11.5, -4.99, 5.0], ["Ta", -8.15, -4.89, 4.92], ["Ta", -6.47, -3.29, 3.28], ["Ta", -4.86, -1.63, 1.62], ["Ta", -18.03, -8.23, -8.2]]}, "run_times": ["relaxations with the learned potential PET-MAD, and not DFT, 4 runs (200 atoms): 25 to 104 s each on 4 vCPUs (AMD EPYC, Intel Xeon).", "PBEsol relaxation, in VASP, 8 runs (200 atoms): 259 to 5,267 s each on 32 vCPUs (AMD EPYC, Intel Xeon).", "r²SCAN single point with optical matrix elements, in VASP, 6 runs (200 atoms): 2,293 to 6,399 s each on 32 vCPUs (AMD EPYC, Intel Xeon).", "PBEsol single point with optical matrix elements, in VASP, 6 runs (200 atoms): 925 to 3,853 s each on 32 vCPUs (AMD EPYC, Intel Xeon).", "LDA single point with optical matrix elements, in VASP, 6 runs (200 atoms): 1,363 to 5,993 s each on 32 vCPUs (AMD EPYC, Intel Xeon)."]}